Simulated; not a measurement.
{"formula": "NaNO2", "space_group": "Imm2", "property": "the optical frequencies, with the atoms that move in each", "method": {"name": "lattice dynamics at Γ, starting from the crystal as relaxed in rev-vdW-DF2", "program": "VASP 6.6.1", "run_in": "rev-vdW-DF2", "as_run": ["VASP calculated the vibrations at Γ from displacements in rev-vdW-DF2, for the relaxed crystal."], "in_general": "The harmonic frequencies at the zone centre of the primitive cell are calculated in the ground state's own method and magnetic order, for a metal or an insulator. They leave out the longitudinal shift, anharmonicity and the rest of the zone, so they can't show that a crystal is stable. Against 15 or more crystals' measurements, r²SCAN's and HSE06's highest frequency was typically 2 or 3% off, more if soft. Our DFT code gives the force constants, or VASP the forces on displaced atoms, from which our own scripts take them. The scripts impose the crystal's symmetry and the acoustic sum rule, and find the modes."}, "notes": ["VASP calculated the vibrations at Γ from displacements in rev-vdW-DF2, for the relaxed crystal."], "values": {"lowest_optical_vibration_at_Γ_in_cm⁻¹": 136, "highest_vibration_at_Γ_without_the_longitudinal_shift_in_cm⁻¹": 1308}, "structure": {"cell": {"a": 3.523, "b": 5.434, "c": 5.547}, "sites": [["Na", "2a", 0, 0, 0], ["N", "2a", 0, 0, 0.4625], ["O", "4d", 0, 0.196, 0.5864]], "relaxed_in": "rev-vdW-DF2", "starting_structure": "a measured one from the Crystallography Open Database"}, "notes_on_the_results": {"notes": ["Optical vibrations at Γ in cm⁻¹, each with the element that has the largest share of its kinetic energy: 136 (100% O), 160 (61% Na), 160 (65% O), 203 (52% O), 209 (67% Na), 249 (50% N), 812 (82% O), 1189 (64% N), 1308 (53% N). In a polar crystal these are the transverse frequencies.", "Each element's frequency in cm⁻¹, if one of its atoms moved in every primitive cell, all in step, with the other atoms held, as a root mean square over sites and directions: Na 157, N 810 and O 571. That leaves out the forces between an atom and its own copies, the nearest 3.5 Å away, so an atom that moved alone could be far faster. The root mean square of all the frequencies at Γ, with the three acoustic ones as zero, is 577 cm⁻¹."]}, "run_times": {"this_calculation": ["VASP, rev-vdW-DF2 forces in one displaced cell for Γ phonons, 10 runs (4 atoms, 288 k-points): 22 to 48 s each on 16 vCPUs, summing to 6.0 min."]}}